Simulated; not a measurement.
{"formula": "La2MnIr3", "space_group": "R-3m", "property": "surface energy and work function", "of": {"face": "(0 0 0 1)", "terminations": ["Mn, with La at 0.49 Å beneath it as cut", "La, with 3 Ir at 1.57 Å beneath it as cut"]}, "method": {"name": "r²SCAN on a slab", "program": "dft", "known_error": "In our r²SCAN tests on four faces of Fe and Ni, work functions were 0.25 to 1.0 eV too low, and Fe's mean surface energy matched measurement; other magnets' are untested."}, "notes": ["The slab was started in the crystal's magnetic order, and no other was tried at the face.", "The surface stress is rough: in our test on one face of a metal, it went from 0.8 to 1.9 N/m with the mesh and the thickness.", "The moments are sizes, for each element's outermost atoms, however deep those lie. Each is within a sphere whose radius is about 0.4 of its atom's shortest bond, so a change in that bond at the face changes the value by that alone.", "The slab's two sides differ, so its energy and stress are their means, and any pair of numbers is in the order of the terminations.", "The slab is bare and stoichiometric. A learned potential (PET-OMat) chose its cut and starting positions, from which r²SCAN relaxed it, with its middle held. A reconstruction may have been missed, and no other thickness was tried.", "The values leave out spin–orbit coupling.", "The remaining notes are on the crystal's structure and ground state.", "r²SCAN can give a metal moments that are too large, or that the real one lacks, and can choose the wrong order."], "caution": "The crystal's structure or ground state is in some doubt; see the notes after the results.", "structure": {"cell": {"a": 5.659, "c": 12.402}, "sites": [["La", "6c", 0, 0, 0.3731], ["Mn", "3a", 0, 0, 0], ["Ir", "9d", 0.5, 0, 0.5]], "relaxed_in": "r²SCAN", "starting_structure": "a guess, made by putting other elements into another crystal's structure, and relaxing or resizing it with learned potentials", "slab": {"atoms": 36, "thickness_A": 12.4, "surface_cell": {"a": 5.66, "b": 9.79, "gamma": 90.0}}}, "values": {"mean_surface_energy_J_per_m2": 1.54, "work_function_eV": [3.16, 1.84], "mean_tensile_surface_stress_averaged_over_directions_N_per_m": 3.1, "outer_atoms_move_out_from_slab_middle_A": [{"Mn": -0.18}, {"La": -0.11}], "moment_within_spheres_of_topmost_atoms_μB": [{"Mn": 3.93}, {"Mn": 3.63}], "their_moment_within_spheres_in_the_crystal_μB": [{"Mn": 3.61}, {"Mn": 3.61}]}, "ground_state": {"method": "r²SCAN", "program": "dft", "energy_above_hull_meV_per_atom": 0, "magnetic_order": "antiferromagnetic"}, "notes_on_the_results": {"notes": ["The cut breaks 21.6 La–Ir (3.03 to 3.04 Å), 10.8 La–La (3.41 Å), 10.8 La–Mn (3.30 to 3.31 Å) and 10.8 Mn–Ir (2.63 to 2.64 Å) bonds per nm², for the two new faces together.", "Another cut of this face gives 1.51 J/m².", "The remaining notes are on the crystal's structure and ground state.", "In its magnetic order, a distortion strains the crystal by up to 0.3%, which is averaged out in the structure that is given."]}, "run_times": {"this_property": ["The learned potential PET-OMat, first guess at the structure, which DFT may not use (12 atoms): 10 s on 4 vCPUs (AMD EPYC).", "The learned potential PET-OMat, screening and relaxations of candidate slabs, 4 runs (at most 96 atoms): from 63 s (1 face) to 2.4 min (12 faces) on 16 vCPUs, summing to 6.0 min.", "r²SCAN relaxation in a fixed cell, 5 runs (spin-polarised, cell with vacuum): from 3.6 min (24 atoms, 49 k-points, 8 steps) to 6.4 min (36 atoms, 28 k-points, 10 steps) on 16 vCPUs, summing to 24 min.", "r²SCAN relaxation in a fixed cell (72 atoms, 20 k-points, spin-polarised, cell with vacuum, 7 steps): 9.3 min on 32 vCPUs (Intel Xeon).", "r²SCAN single point, 11 runs (spin-polarised): from 72 s (12 atoms, 960 k-points) to 10 min (72 atoms, 35 k-points, cell with vacuum) on 16 vCPUs, summing to 32 min.", "Together these used 22 vCPU-hours.", "These runs were for 6 cuts of its faces together."]}}